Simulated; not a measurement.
{"step": "CHOH* → COH* + H*", "face": "tetragonal WSi₂(112)", "about": "Part of a network of reactions for the thermal atomic layer deposition of WSi2 on itself. The slab was cut from the crystal at rev-vdW-DF2's lattice (a = 3.226, c = 7.858 Å), and is 8.4 Å thick, with its lowest 57% of atoms held and Si outermost. In rev-vdW-DF2 it had the lowest surface energy of 19 endings of 9 low-index faces that aren't polar, each in its smallest cell, at chemical potentials midway between those of the film's equilibria with its two neighbouring solids. In rev-vdW-DF2's tests of this slab with Cl, CO and an adatom, a finer k-mesh than the energies' moved an energy of adsorption by up to 0.005 eV (0.3%), a wider cell (where the site was the same) by 0.04 eV (2.4%), and more held layers by 0.09 eV (5.5%), where the percentages are of those energies' mean size. Its outer atoms shift off their symmetric places, in patterns that lie within 0.02 eV a cell of one another. The film is taken to be this form of the crystal, though it may grow in another, or be amorphous.", "method": "Plane-wave PAW DFT in our DFT code. rev-vdW-DF2 made the structures and vibrations, from starts that learned potentials proposed, and r²SCAN+rVV10, optB88-vdW and RPBE are single points on those structures. optB88-vdW is close kin to rev-vdW-DF2, so their agreement shows little, and RPBE has no dispersion, so it binds large fragments too weakly. A star marks what is adsorbed. Each fragment is alone in its cell on a clean face, where a film that grows is crowded and rough. Energies are electronic, with no zero-point energy unless they say so. The slab is W24Si60, with its lowest 48 atoms held, in a cell of 1.24 nm² by 25 Å, with a dipole correction. Its k-mesh is 2×2 shifted for structures and 3×3 for energies, which are extrapolated from a Gaussian smearing of 0.2 eV. Each energy had a search for lower electronic states. rev-vdW-DF2's also tested for a magnet, and the other methods have spin only where it found one. Wavenumbers are with the slab held still, so by the reduced mass the stretch of a bond to one of its atoms is too low, by up to about half where that atom is much the lighter. Reactants and products are each at their lowest found, and apart, from runs that aren't among those timed here. Atoms count as bonded within 1.22 times the sum of their covalent radii plus 0.1 Å, and hollows of different stacking aren't told apart.", "search": "The learned potential PET-MAD began 18 scans and 40 guesses with the bonds half made, and refined the lowest, which it also tried at 24 other places. Another learned potential climbed from 32 copies of the lowest tops. DFT tried 3 of the lowest paths, and a lower one may exist. Moves between sites and conformers are taken to be faster than the step. One calculator jumped between all these structures, which is the likely cause of any warning on its trajectory's energy.", "known_errors": ["Against 15 barriers of small molecules on Ru, Rh, Ir and NiAl, derived from measurements (three are those of functionals that match molecular beams, one of them RPBE), the mean absolute error was 0.41 eV (46% of the mean size) in rev-vdW-DF2, 0.50 (55%) in r²SCAN+rVV10, 0.35 (39%) in optB88-vdW and 0.16 (18%) in RPBE. On average rev-vdW-DF2 put the 7 from the gas 0.56 eV (77%) too low, the 5 splittings on the surface 0.29 eV (31%) too low and the 3 recombinations 0.28 eV (22%) too high. In rev-vdW-DF2, 29 differences between them of over 0.2 eV (0.87 on average) were 58% off, and 86% had the right sign. So rev-vdW-DF2 missed our pass mark (0.2 eV and 25%, with differences under 50% off and 85% right in sign). RPBE met it. Trends between faces are barely tested. No measured case had a halogen, a precursor or a large ligand, or was on Mo or a silicide.", "A random 162 steps were searched again on PET-MAD alone, about three times as hard and from another seed. In rev-vdW-DF2 its top was over 0.1 eV lower (about 14% of a typical barrier) in 24, and that much higher in 11. Only 10 of the lower ones were converged saddles that lead to the products, and those were at most 0.5 eV lower.", "As a test of the program alone, VASP made r²SCAN+rVV10 single points on the same structures for 1099 steps of smaller fragments without spin. Its barriers differed from our DFT code's by a mean 0.004 eV (0.6% of their mean size), and by at most 0.03."], "outcome": "The top is a saddle that was converged on DFT's forces, with a negative curvature along its mode. DFT relaxations from its two sides gave the structures before and after it. Those could stop at 0.05 eV/Å, so either may be a shelf and no true minimum.", "top_above_the_reactants_eV": {"rev-vdW-DF2": 1.11, "r²SCAN+rVV10": 1.24, "optB88-vdW": 1.13, "RPBE": 1.16, "range": "0.13 eV, 11% of their mean size (0.13 eV without RPBE)"}, "reaction_energy_eV": {"rev-vdW-DF2": 0.01, "r²SCAN+rVV10": 0.01, "optB88-vdW": -0.02, "RPBE": 0.02, "range": "0.04 eV, of values near zero (0.03 eV without RPBE)", "signs": "too near zero to tell"}, "rates": {"about": "By transition-state theory, at kT/h over the highest in free energy of the top and the two sides, with no tunnelling, diffusion or count of equivalent paths. Where two fragments meet, a constant is per site, and is to be multiplied by both coverages. The adsorbate's atoms vibrate harmonically on a rigid slab, with imaginary modes and those under 50 cm⁻¹ raised to that, which understates the entropy of what is loosely bound.", "°C": [200, 300, 400], "forward": {"rev-vdW-DF2_zero_point_change_to_the_top_eV": -0.15, "rev-vdW-DF2_prefactor_over_the_top_at_300_°C_per_s": "1.0e+13", "log10_rate_constant_per_s": {"rev-vdW-DF2": [2.7, 4.6, 5.9], "r²SCAN+rVV10": [1.3, 3.4, 4.9], "optB88-vdW": [2.4, 4.3, 5.7], "RPBE": [2.1, 4.1, 5.5], "range": [1.4, 1.2, 1.0], "range_without_RPBE": [1.4, 1.2, 1.0]}}, "backward": {"rev-vdW-DF2_zero_point_change_to_the_top_eV": -0.04, "rev-vdW-DF2_prefactor_over_the_top_at_300_°C_per_s": "7.2e+12", "log10_rate_constant_per_s": {"rev-vdW-DF2": [1.5, 3.5, 5.0], "r²SCAN+rVV10": [0.1, 2.4, 4.0], "optB88-vdW": [1.0, 3.1, 4.6], "RPBE": [1.1, 3.2, 4.6], "range": [1.4, 1.1, 1.0], "range_without_RPBE": [1.4, 1.1, 1.0]}}}, "in_rev-vdW-DF2": {"apart": {"CHOH*": "C to 2 Si", "COH*": "C to 2 Si and 1 W", "H*": "H to 1 Si"}, "along_the_path": {"before": {"eV_against_the_top_on_the_structures_mesh": -1.09, "parting_C1–H2_Å": 1.1, "bonded": "C to 2 Si"}, "top": {"eV_against_the_top_on_the_structures_mesh": 0.0, "parting_C1–H2_Å": 1.56, "bonded": "C to 2 Si and 1 W; H to 1 W"}, "after": {"eV_against_the_top_on_the_structures_mesh": -0.48, "parting_C1–H2_Å": 2.55, "bonded": "C to 2 Si and 1 W; H to 1 Si and 1 W"}}, "at_the_top": {"bonds_to_the_slab_Å": {"C1–Si(s)": [1.89, 1.91], "C1–W(s)": [2.4], "H2–W(s)": [1.76]}, "own_bonds_Å": {"C1–O3": 1.4, "O3–H4": 0.98}, "bader_charge_e": -1.48, "bader_charges_e": {"C1": -0.87, "H2": -0.13, "O3": -1.03, "H4": 0.55}, "work_function_eV": {"clean": 4.63, "with_it": 4.63}, "d_band_centre_of_the_bonded_atoms_when_clean_eV": -0.31, "largest_move_of_a_slab_atom_Å": 0.5, "wavenumbers_cm-1": "708i 145 189 320 344 460 523 637 1015 1257 1868 3570", "structure_Å": "C1 0.00 0.00 0.68; H2 -0.21 -1.54 0.59; O3 -0.35 -0.02 2.03; H4 -1.33 -0.04 2.12; W(s) -0.11 -1.51 -1.18; Si(s) -1.05 1.00 -0.53; Si(s) 1.82 0.02 0.11"}}, "doubts": ["Some of these results are doubtful; see the notes after them."], "notes_on_the_results": {"doubts": ["CHOH* moves distant atoms of the slab by up to 0.43 Å, so its energy may include a change of the face itself."]}, "run_times": ["a search for a fragment's poses with the learned potential PET-MAD (88 atoms): 154 s on 16 vCPUs (AMD EPYC).", "a search for a step's saddles with the learned potential PET-MAD (88 atoms): 901 s on 16 vCPUs (AMD EPYC).", "rev-vdW-DF2 search for a saddle and its ends in our DFT code, with the learned potential PET-MAD choosing the steps (88 atoms): 1,039 s on 16 vCPUs (AMD EPYC).", "rev-vdW-DF2 relaxation of a slab in our DFT code (84 atoms): 26 s on 16 vCPUs (AMD EPYC).", "rev-vdW-DF2 single point on a slab in our DFT code, with a search for lower electronic states, 3 runs (84 to 88 atoms): 16 to 282 s each on 16 vCPUs (AMD EPYC).", "r²SCAN+rVV10 single point on a slab in our DFT code, with a search for lower electronic states, 2 runs (84 to 88 atoms): 82 to 165 s each on 16 vCPUs (AMD EPYC).", "optB88-vdW single point on a slab in our DFT code, with a search for lower electronic states, 2 runs (84 to 88 atoms): 29 to 59 s each on 16 vCPUs (AMD EPYC).", "RPBE single point on a slab in our DFT code, with a search for lower electronic states, 2 runs (84 to 88 atoms): 19 to 38 s each on 16 vCPUs (AMD EPYC).", "searches for saddles and their ends with a learned potential, and not DFT (88 atoms): 26 s on one shared H100.", "rev-vdW-DF2 force constants of an adsorbate by finite differences in our DFT code (88 atoms): 318 s on 16 vCPUs (AMD EPYC)."]}